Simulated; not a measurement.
{"formula": "Hf3NiCu2Zn3", "space_group": "P-62m", "property": "electric field gradients and quadrupole couplings", "method": {"name": "r²SCAN", "program": "our DFT code", "known_error": "In our tests on 74 crystals, 83 quadrupole couplings of various elements lay typically 10% from the measured ones, and within 25% four times in five, though small ones can be far off."}, "notes": ["The gradients are for atoms at rest. Vzz is the tensor's principal value of largest size. A coupling is the size of eQVzz/h, for the isotope's tabulated quadrupole moment Q (Stone, IAEA, INDC(NDS)-0833, 2021).", "Spin–orbit coupling is left out, which can move the gradients at and beside Hf. In our tests it moved some heavy elements' by next to nothing, and Bi's in Bi₂Se₃ by over half.", "The gradient at Ni is less sure than the known error says. In our repeats of gradients over 0.3 × 10²¹ V/m² that passed our other checks, our DFT code's and VASP's sizes differed by over a quarter at 17 of 48 sites of Ni and 12 of 44 of Ir, against 4% of all others."], "caution": "Some of these results are doubtful; see the notes after them.", "structure": {"cell": {"a": 6.733, "c": 3.542}, "sites": [["Hf", "3f", 0.4014, 0, 0], ["Ni", "1a", 0, 0, 0], ["Cu", "2d", "1/3", "2/3", 0.5], ["Zn", "3g", 0.7449, 0, 0.5]], "relaxed_in": "r²SCAN", "starting_structure": "a calculated one from the Open Quantum Materials Database"}, "values": {"sites": {"Hf": {"Vzz_1e21_V_per_m2": 8.82, "asymmetry": 0.79, "isotope": "177Hf", "quadrupole_coupling_size_MHz": 719, "highest_NQR_line_MHz": 144}, "Ni": {"Vzz_1e21_V_per_m2": -0.28, "asymmetry": 0.0, "isotope": "61Ni", "quadrupole_coupling_size_MHz": 1.08, "highest_NQR_line_MHz": 0.541}, "Cu": {"Vzz_1e21_V_per_m2": 3.18, "asymmetry": 0.0, "Vzz_axis": "along c", "isotope": "63Cu", "quadrupole_coupling_size_MHz": 16.9, "highest_NQR_line_MHz": 8.45}, "Zn": {"Vzz_1e21_V_per_m2": -1.58, "asymmetry": 0.06, "isotope": "67Zn", "quadrupole_coupling_size_MHz": 4.66, "highest_NQR_line_MHz": 1.4}}}, "ground_state": {"method": "r²SCAN", "program": "our DFT code", "energy_above_hull_meV_per_atom": 42, "magnetic_order": "none"}, "notes_on_the_results": {"notes": ["By Löwdin's projections, Cu's d orbitals hold 9.61 electrons, and dxy + dx²−y² − (dxz + dyz)/2 − dz² is +0.01, with z along the axis of Vzz. These counts move charge from anions to cations, so they compare only between sites with like neighbours, and to about 0.03 electron. A positive imbalance makes Vzz more positive, but uneven p orbitals, which aren't counted, often outweigh it.", "At Hf, Ni and Zn, a coarser mesh of k-points may change the gradient by up to a quarter, or by 0.04 × 10²¹ V/m² where it is small.", "The remaining notes are on the crystal's structure and ground state.", "Started from a learned potential's guess instead, DFT relaxes the crystal into another form, with space group P-62m and 15.47 Å³ per atom, which is 6 meV per atom lower, and which the energy above the hull doesn't count."]}, "run_times": {"this_property": ["Our DFT code, r²SCAN single point with electric field gradients (9 atoms, 3,312 k-points): 53 s on 16 vCPUs (Intel Xeon).", "Our DFT code, r²SCAN single point with electric field gradients (9 atoms, 1,800 k-points): 86 s on 4 vCPUs (AMD EPYC).", "Our DFT code, r²SCAN single point (9 atoms, 896 k-points): 59 s on 4 vCPUs (AMD EPYC).", "Together these used 24 vCPU-minutes."]}}